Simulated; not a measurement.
{"formula": "Mg2ZnIrO6", "space_group": "R3", "property": "effective masses", "method": {"name": "r²SCAN without spin–orbit coupling or phonons, as the bare bands' conductivity masses, averaged over each edge's carriers at 300 K", "program": "The DFT code and BoltzTraP2 26.3.1", "known_error": "We have no test on magnets or on bands as narrow as its holes', whose masses depend strongly on the functional, and whose real carriers often hop as small polarons."}, "notes": ["A carrier's mass is the harmonic mean over directions.", "The distance to the next band is the least at one k-point, among the states within 0.1 eV of the edge.", "The masses are averaged over magnetic domains.", "Spin–orbit coupling on its heavy atoms can change the masses markedly.", "The moments are held in their order, which a real crystal may have lost at 300 K. Another order, even of nearly the same energy, can halve or double a heavy mass.", "The remaining notes are on the crystal's structure and ground state.", "With spin–orbit coupling a gap in r²SCAN is usually too narrow, so it needn't be nearer the real one than the gap without.", "The magnetic orders were compared without spin–orbit coupling, which is strong on Ir, and can change which is lowest.", "r²SCAN can choose the wrong magnetic order, or give one to a crystal that really has none."], "caution": "Some of these results are doubtful; see the notes after them.", "values": {"electron_mass_mₑ": 2.1, "electron_masses_by_direction_mₑ": {"in the ab plane": 2.0, "along c": 2.2}, "electron_density_of_states_mass_mₑ": 2.0, "effective_density_of_conduction_states_at_300_K_per_cm3": 6.9e+19, "distance_to_the_next_conduction_band_of_its_spin_eV": 0.25, "hole_mass_mₑ": 4.1, "hole_masses_by_direction_mₑ": {"in the ab plane": 4.1, "along c": 4.2}, "hole_density_of_states_mass_mₑ": 7.3, "effective_density_of_valence_states_at_300_K_per_cm3": 5e+20, "distance_to_the_next_valence_band_of_its_spin_eV": 0.1}, "structure": {"cell": {"a": 5.132, "c": 13.807}, "sites": [["Mg", "3a", 0, 0, 0], ["Mg", "3a", 0, 0, 0.4936], ["Zn", "3a", 0, 0, 0.2154], ["Ir", "3a", 0, 0, 0.6955], ["O", "9b", 0, 0.7052, 0.6043], ["O", "9b", 0.0289, 0.3341, 0.7652]], "relaxed_in": "r²SCAN", "starting_structure": "a calculated one from the Alexandria database"}, "ground_state": {"method": "r²SCAN", "program": "dft", "energy_above_hull_meV_per_atom": 38, "magnetic_order": "antiferromagnetic", "kind_of_order_is_decided_in_this_method": false}, "notes_on_the_results": {"notes": ["The gap of these bands, 0.69 eV, is well under HSE06's, 1.86, so their edges may be other states than the real ones, or have other shapes.", "The magnetic cell is twice as large as the crystal's primitive cell. That folds the bands, so the next band can be the same one, brought from another wavevector.", "The remaining notes are on the crystal's structure and ground state.", "The magnetic order is undecided, since the states that were compared may fill their orbitals differently.", "Without a U, the gap in r²SCAN of a compound with moments on an open d shell can be several times too narrow."]}, "run_times": {"this_property": ["r²SCAN single point with band energies, 5 runs (20 atoms, 192 k-points, spin-polarised): from 41 s (bands at 132 k-points) to 86 s (bands at 320 k-points) on 16 vCPUs (AMD EPYC), summing to 5.4 min.", "BoltzTraP2, band interpolation and Boltzmann transport (20 atoms, 12 bands, 662 irreducible k-points): 16 s on 4 vCPUs (AMD EPYC).", "Together these used 88 vCPU-minutes."]}}